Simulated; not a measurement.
{"material": "amorphous C₇₃Si₁₉H₈ at 2.901 g/cm³", "family": "covalent amorphous films", "design": {"base": "C", "second": "Si", "second_percent": 19, "third": "H", "third_percent": 8, "fourth": null, "fourth_percent": 0, "packing": 102}, "nominal_atomic_percent": {"C": 73.0, "H": 8.0, "Si": 19.0}, "method": "One cell of this glass, which learned potentials quenched from the melt and DFT then relaxed. One cell's values scatter about the glass's. Springs hindered gas molecules from forming while it was hot, and where there is Si they also hinder any O from bonding to C or H. The density is an input. So fast a quench leaves far more dangling bonds than a real film has, and the composition may really crystallise or unmix. VASP then calculated the cells in r²SCAN+rVV10 at one k-point, without spin. A cell counts as relaxed if no force is over 0.15 eV/Å. A learned potential proposes how the ions follow a strain or a field, and directions in which it slides are pinned. That can leave one cell's modulus a fifth too high. The moduli are Voigt's averages, an upper bound. Neighbours are counted within 0.4 Å of the sum of their covalent radii but not across four-membered rings, and their means are over the atoms other than hydrogen. The mean bond length averages each kind of bond's median, and leaves out bonds to hydrogen. The formation energy is from the elements' crystals and molecules, whose runs had their own cutoff and k-meshes, with no correction. The electrons' responses are plain r²SCAN's. The spectrum is of independent electrons on a finer mesh, with the empty bands raised by HSE06's shift. The index is at 633 nm, from ε∞ in a finite field, with that spectrum's dispersion. A defect's absorption can pull a cell's index below √ε∞.", "check_against_measurements": {"summary": "Against measurements on deposited films, at their measured densities, this method's mean error, and its root-mean-square error in a change, were: Young's modulus 15% high and 31% (9 cases, and 4 with no value); index 31% high and 76% (10 cases, and 7 with no value); dielectric constant κ 4% low and 23% (13 cases, and 1 with no value). Over amorphous materials of all sorts, they were 1% high and 2% for 50 bond lengths, and 1% high and 13% for 53 coordination numbers. The index did no better than predicting no change. No formation energy or thermal conductivity was compared.", "properties": {"Young's modulus": {"bar": "missed, with an error in a change of 31%, against a bar of 22% and 143% for predicting no change", "least_change_taken_as_resolved": "37%"}, "dielectric constant κ": {"bar": "missed, with an error in a change of 23%, against a bar of 15% and 40% for predicting no change", "least_change_taken_as_resolved": "27%"}, "mean bond length": {"bar": "missed, with an error in a change of 2.7% among films, against a bar of 2% and 22% for predicting no change", "least_change_taken_as_resolved": "4%"}, "mean coordination number": {"bar": "missed, with an error in a change of 13% (15% among films), against a bar of 10% and 69% for predicting no change", "least_change_taken_as_resolved": "17%"}}, "failed": {"refractive index": "an error in a change of 76%, against a bar of 3.5% and 18% for predicting no change"}}, "atoms_in_the_cell": {"C": 77, "H": 8, "Si": 20}, "density_g_per_cm3": 2.901, "youngs_modulus_gpa": 346.753, "mean_coordination": 3.732, "mean_bond_length_angstrom": 1.694, "formation_energy_ev_per_atom": 0.499, "pressure_gpa": 13.031, "bulk_modulus_gpa": 235.82, "shear_modulus_gpa": 138.156, "failures": [], "structure_from_the_learned_potential": {"cubic_cell_side_angstrom": 9.493, "positions_angstrom": {"C": [[7.324, 2.893, 4.056], [6.081, 1.048, 8.803], [5.905, 5.715, 2.078], [1.69, 0.588, 6.238], [2.979, 0.311, 1.289], [0.228, 5.523, 2.836], [7.682, 3.629, 1.72], [9.098, 1.377, 2.36], [1.614, 3.418, 6.364], [0.974, 3.654, 4.999], [7.523, 5.872, 3.796], [1.49, 6.346, 6.518], [2.861, 1.315, 5.603], [4.115, 3.74, 1.821], [8.911, 7.128, 5.472], [3.707, 8.133, 4.225], [3.437, 3.504, 3.987], [9.163, 5.647, 1.424], [6.249, 5.16, 4.35], [6.611, 2.719, 1.44], [5.334, 3.114, 5.619], [9.366, 4.708, 5.099], [8.277, 3.54, 3.134], [6.444, 8.99, 5.32], [8.408, 4.461, 0.866], [5.363, 1.639, 5.591], [7.409, 8.536, 8.283], [8.656, 8.147, 1.792], [2.582, 9.191, 3.716], [2.963, 6.837, 4.556], [6.899, 8.035, 4.359], [6.53, 1.41, 1.979], [1.234, 3.187, 2.559], [4.294, 0.879, 6.263], [4.704, 4.242, 0.619], [1.453, 4.681, 2.664], [5.397, 8.635, 2.22], [7.161, 2.002, 8.477], [2.063, 2.474, 1.529], [2.928, 8.71, 2.272], [1.268, 8.745, 4.216], [0.893, 9.135, 5.468], [6.298, 0.914, 4.902], [2.917, 2.744, 6.21], [4.213, 1.197, 1.199], [5.443, 5.502, 0.805], [0.551, 0.577, 1.674], [3.536, 2.413, 1.926], [2.768, 6.762, 6.043], [2.942, 1.101, 4.109], [3.44, 2.121, 3.4], [5.683, 3.069, 0.306], [6.621, 8.023, 2.886], [6.562, 3.367, 8.622], [6.325, 9.202, 8.872], [1.932, 3.861, 3.796], [7.044, 6.573, 2.435], [3.875, 3.59, 5.402], [5.77, 6.435, 9.266], [4.159, 8.013, 2.755], [7.801, 7.029, 4.665], [4.288, 4.259, 3.044], [5.366, 5.099, 3.189], [7.748, 0.85, 2.744], [9.322, 8.352, 6.161], [7.781, 8.86, 2.538], [5.393, 0.613, 1.956], [8.691, 4.9, 3.717], [7.222, 1.53, 4.026], [1.795, 1.072, 1.406], [6.533, 3.773, 4.918], [3.85, 7.254, 6.905], [9.416, 2.64, 2.759], [4.917, 1.757, 9.372], [0.295, 8.743, 1.139], [0.447, 6.095, 5.445], [8.177, 6.822, 1.379]], "H": [[5.833, 5.767, 5.159], [0.487, 2.697, 4.762], [6.461, 6.766, 6.729], [3.763, 4.63, 5.723], [4.169, 6.96, 2.491], [7.922, 1.848, 9.264], [9.44, 8.923, 0.096], [3.57, 6.003, 4.203]], "Si": [[4.632, 8.612, 5.806], [5.244, 8.127, 0.33], [1.144, 6.916, 3.86], [8.129, 1.863, 6.922], [0.795, 2.069, 7.398], [7.679, 6.876, 8.993], [1.515, 5.446, 0.91], [8.014, 4.025, 6.228], [3.492, 4.322, 8.619], [0.579, 7.602, 7.809], [8.011, 4.605, 8.551], [5.396, 3.911, 7.317], [1.483, 4.852, 7.613], [1.555, 3.253, 9.366], [5.322, 6.185, 7.477], [1.908, 7.734, 1.016], [1.954, 0.2, 8.05], [7.8, 9.165, 6.669], [3.712, 1.876, 7.819], [3.286, 7.98, 8.643]]}}, "structure_relaxed_by_dft": {"cubic_cell_side_angstrom": 9.493, "positions_angstrom": {"C": [[7.336, 2.902, 4.074], [6.051, 1.036, 8.774], [5.928, 5.701, 2.064], [1.699, 0.587, 6.242], [2.984, 0.307, 1.235], [0.238, 5.549, 2.853], [7.713, 3.624, 1.716], [9.101, 1.388, 2.362], [1.588, 3.39, 6.312], [0.951, 3.631, 4.974], [7.514, 5.871, 3.802], [1.479, 6.364, 6.55], [2.875, 1.301, 5.606], [4.15, 3.712, 1.822], [8.906, 7.131, 5.469], [3.696, 8.124, 4.227], [3.419, 3.499, 3.982], [9.205, 5.677, 1.438], [6.245, 5.158, 4.341], [6.644, 2.735, 1.43], [5.312, 3.131, 5.625], [9.365, 4.709, 5.091], [8.28, 3.549, 3.134], [6.445, 9.001, 5.324], [8.522, 4.437, 0.859], [5.342, 1.649, 5.596], [7.374, 8.506, 8.258], [8.645, 8.17, 1.765], [2.588, 9.189, 3.709], [2.951, 6.825, 4.577], [6.876, 8.044, 4.362], [6.528, 1.419, 1.996], [1.251, 3.196, 2.563], [4.286, 0.88, 6.291], [4.735, 4.22, 0.637], [1.451, 4.693, 2.681], [5.403, 8.623, 2.206], [7.155, 1.983, 8.445], [2.063, 2.479, 1.528], [2.937, 8.739, 2.27], [1.254, 8.758, 4.204], [0.898, 9.143, 5.463], [6.268, 0.928, 4.91], [2.91, 2.725, 6.18], [4.223, 1.202, 1.187], [5.454, 5.488, 0.784], [0.558, 0.586, 1.674], [3.548, 2.386, 1.921], [2.761, 6.749, 6.067], [2.955, 1.089, 4.116], [3.438, 2.11, 3.405], [5.712, 3.062, 0.287], [6.628, 8.029, 2.886], [6.576, 3.376, 8.593], [6.31, 9.176, 8.857], [1.917, 3.85, 3.795], [7.058, 6.571, 2.443], [3.86, 3.592, 5.389], [5.803, 6.393, 9.23], [4.161, 8.008, 2.755], [7.778, 7.023, 4.688], [4.264, 4.262, 3.043], [5.383, 5.064, 3.166], [7.752, 0.861, 2.756], [9.33, 8.365, 6.153], [7.795, 8.876, 2.54], [5.4, 0.623, 1.963], [8.692, 4.914, 3.716], [7.238, 1.547, 4.051], [1.793, 1.086, 1.386], [6.533, 3.793, 4.952], [3.842, 7.248, 6.929], [9.425, 2.645, 2.768], [4.935, 1.758, 9.377], [0.292, 8.762, 1.134], [0.41, 6.088, 5.489], [8.196, 6.822, 1.384]], "H": [[5.784, 5.78, 5.123], [0.427, 2.693, 4.727], [6.471, 6.799, 6.717], [3.734, 4.63, 5.726], [4.153, 6.955, 2.484], [7.889, 1.816, 9.257], [0.017, 8.935, 0.062], [3.524, 5.968, 4.215]], "Si": [[4.616, 8.61, 5.811], [5.268, 8.066, 0.339], [1.149, 6.933, 3.882], [8.151, 1.853, 6.902], [0.799, 2.051, 7.399], [7.73, 6.859, 8.997], [1.597, 5.463, 0.958], [8.041, 4.01, 6.229], [3.395, 4.324, 8.72], [0.572, 7.688, 7.803], [8.069, 4.601, 8.555], [5.336, 3.911, 7.341], [1.513, 4.791, 7.537], [1.367, 3.324, 9.42], [5.331, 6.184, 7.436], [1.895, 7.724, 1.072], [1.972, 0.189, 8.065], [7.798, 9.174, 6.645], [3.709, 1.933, 7.828], [3.314, 8.011, 8.701]]}}, "run_times": ["melt and quenches on learned NEPs in LAMMPS, and an anneal on PET-MAD-S 1.6, 6 runs (104 to 109 atoms): 6,170 to 9,405 s each on 4 vCPUs (AMD EPYC).", "r²SCAN+rVV10 relaxation in VASP, 5 runs (104 to 109 atoms): 436 to 913 s each on 16 vCPUs (AMD EPYC).", "r²SCAN response to a field in VASP, 3 runs (104 atoms): 1,032 to 3,889 s each on 16 vCPUs (AMD EPYC).", "r²SCAN+rVV10 force constants in VASP, 2 runs (104 atoms): 482 to 680 s each on 16 vCPUs (AMD EPYC).", "r²SCAN+rVV10 elastic constants in VASP, 5 runs (104 to 109 atoms): 468 to 1,003 s each on 16 vCPUs (AMD EPYC).", "HSE06 levels in VASP, 4 runs (104 to 109 atoms): 67 to 187 s each on 16 vCPUs (AMD EPYC).", "r²SCAN optical spectrum in VASP, 4 runs (104 to 109 atoms): 290 to 433 s each on 16 vCPUs (AMD EPYC).", "r²SCAN+rVV10 force constants in VASP, with no result: 466 s on 16 vCPUs (AMD EPYC).", "a step, with no result: 7,709 s on 16 vCPUs (AMD EPYC).", "r²SCAN response to a field in VASP, with no result: 45 s on 16 vCPUs (AMD EPYC)."]}